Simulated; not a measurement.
{"formula": "Ag2RhF5", "space_group": "Cmcm", "property": "surface energy and band edges", "of": {"face": "(0 0 1)", "termination": "AgF2, with RhF at 1.43 Å beneath it as cut"}, "method": {"name": "r²SCAN on a slab, with HSE06 for the band edges that are marked so", "program": "dft", "known_error": "In our tests on ten faces, ionisation energies were on average 0.4 eV off in HSE06 and 0.8 in r²SCAN, and up to 1.1 and 1.7 too low (MgO), and seven faces' affinities 0.3 and 0.4 eV off on average, and up to 0.9 and 1.2; the surface energy is untested."}, "notes": ["The cut breaks 8.0 Ag–F (2.43 Å) bonds per nm², besides 8.0 Ag–F (2.84 Å) contacts, for the two new faces together.", "The slab is bare and stoichiometric. A learned potential (PET-OMat) chose its cut and starting positions, from which r²SCAN relaxed it, with its middle held. A reconstruction may have been missed.", "The remaining notes are on the crystal's structure and ground state.", "r²SCAN puts Cu's and Ag's filled d levels too high, so such a compound's gap is typically 1 to 2 eV too narrow, and can close."], "values": {"surface_energy_J_per_m2": 0.23, "ionisation_energy_eV": 6.53, "electron_affinity_eV": 5.67, "ionisation_energy_hse06_eV": 7.72, "electron_affinity_hse06_eV": 5.16, "gap_at_face_eV": 0.86, "tensile_surface_stress_averaged_over_directions_N_per_m": 0.6, "outer_atoms_move_out_from_slab_middle_A": {"F": {"least": -0.09, "greatest": 0.14}, "Ag": -0.25}}, "structure": {"cell": {"a": 3.992, "b": 12.579, "c": 10.176}, "sites": [["Ag", "8f", 0, 0.1298, 0.1046], ["Rh", "4c", 0, 0.838, 0.25], ["F", "4c", 0, 0.3182, 0.25], ["F", "8f", 0, 0.0522, 0.6137], ["F", "8f", 0, 0.2732, 0.6113]], "relaxed_in": "r²SCAN", "starting_structure": "a calculated one from the Alexandria database", "slab": {"atoms": 48, "thickness_A": 30.5, "surface_cell": {"a": 3.99, "b": 6.6, "gamma": 72.4}}}, "ground_state": {"method": "r²SCAN", "program": "dft", "energy_above_hull_meV_per_atom": 61, "magnetic_order": "none"}, "run_times": {"this_property": ["The learned potential PET-OMat, first guess at the structure, which DFT may not use (16 atoms): 7 s on 4 vCPUs (Intel Xeon).", "The learned potential PET-OMat, screening and relaxations of candidate slabs, 3 runs (at most 128 atoms): from 4.0 min (1 face) to 14 min (15 faces) on 16 vCPUs (AMD EPYC), summing to 24 min.", "r²SCAN relaxation in a fixed cell, 5 runs (cell with vacuum): from 16 s (32 atoms, 18 k-points, 6 steps) to 54 s (48 atoms, 36 k-points, 6 steps) on 16 vCPUs, summing to 2.9 min.", "r²SCAN single point, 6 runs: from 12 s (16 atoms, 256 k-points) to 56 s (32 atoms, 24 k-points, cell with vacuum) on 16 vCPUs, summing to 2.6 min.", "r²SCAN single point, 4 runs: from 20 s (16 atoms, 144 k-points) to 23 s (32 atoms, 15 k-points, cell with vacuum) on 4 vCPUs (AMD EPYC), summing to 84 s.", "r²SCAN single point with band energies, 2 runs (48 atoms, cell with vacuum): 41 s (24 k-points, bands at 21 k-points) and 44 s (64 k-points, bands at 32 k-points) on 16 vCPUs (AMD EPYC).", "r²SCAN single point with band energies, 2 runs (16 atoms, bands at 1 k-point): 11 s (81 k-points) and 17 s (96 k-points) on 4 vCPUs (AMD EPYC).", "HSE06 single point with band energies (16 atoms, 81 k-points, bands at 3 k-points): 20 s on 16 vCPUs (AMD EPYC).", "HSE06 single point, 2 runs (32 atoms, cell with vacuum): 58 s (10 k-points) and 84 s (15 k-points) on 16 vCPUs.", "Together these used 9.2 vCPU-hours.", "These runs were for 3 cuts of its faces together."]}}